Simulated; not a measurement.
{"formula": "BiMnF5", "space_group": "C2/c", "property": "altermagnetism and spin splitting", "method": {"name": "r²SCAN+U (U = 1.7 eV on Mn)", "program": "dft", "known_error": "Its classing of a given order agreed with a second analysis for all 137 antiferromagnets in our tests, and r²SCAN overstated the largest splitting by 40% in the one metal that we set against photoemission (Yang et al., arXiv:2405.12575)."}, "notes": ["These values belong to the calculated collinear order, which may well not be the real one, and another order would have others.", "In the calculated order, spins are opposed in all of the Mn–Mn pairs at 3.82 Å and in none at 4.92 Å. The real crystal's pattern can be another.", "The remaining notes are on the crystal's structure and ground state.", "In our tests on five chlorides and bromides, the gap in r²SCAN with a U was up to 1.5 eV too narrow. We have tested no fluoride, whose gap may be several eV too narrow.", "With spin–orbit coupling a gap in r²SCAN+U is usually too narrow, so it needn't be nearer the real one than the gap without.", "r²SCAN+U can choose the wrong magnetic order, or give one to a crystal that really has none."], "caution": "Some of these results are doubtful; see the notes after them.", "structure": {"cell": {"a": 6.92, "b": 6.984, "c": 7.633, "beta": 95.46}, "sites": [["Bi", "4e", 0, 0.4838, 0.25], ["Mn", "4a", 0, 0, 0], ["F", "4e", 0, 0.8678, 0.25], ["F", "8f", 0.1353, 0.2293, 0.1472], ["F", "8f", 0.1931, 0.4282, 0.505]], "relaxed_in": "r²SCAN+U (U = 1.7 eV on Mn)", "starting_structure": "a calculated one from the Alexandria database"}, "values": {"is_altermagnet": true, "largest_spin_moment_within_a_sphere_μB": 4.27, "wave_type": "d", "mean_splitting_in_the_top_1_eV_of_filled_states_eV": 0.009, "mean_splitting_in_the_bottom_1_eV_of_empty_states_eV": 0.043, "largest_splitting_in_those_filled_states_eV": 0.046, "is_clearly_below_other_sorts_of_order": false, "best_other_order_less_best_altermagnet_meV_per_magnetic_atom": -0.1}, "ground_state": {"method": "r²SCAN+U", "program": "dft", "energy_above_hull_meV_per_atom": 60, "magnetic_order": "antiferromagnetic"}, "notes_on_the_results": {"notes": ["It is an altermagnet, of d-wave type. No translation or inversion takes one spin's atoms to the other's, but a twofold rotation does. So the two spins' bands are split, with a sign that changes across two surfaces through Γ. Of the orders that were searched, the best that isn't an altermagnet lies within 0.5 meV per Mn of it, which is too close to rank. That compares the best order of each sort on the structure and k-points of the search's rougher runs, and so leaves out what each gains by relaxing. An order that alternates from cell to cell is no altermagnet. For each of the 5 distinct ways to double the cell, the one that is most like this order was also run, with no atom moved from this order's own relaxed structure. The lowest of those, which alternates across the (110) planes, lies within 0.5 meV per Mn of it, which is too close to rank. The energy that is given for the best other order counts the lowest of the doubled cells too.", "The splittings leave out spin–orbit coupling, and are between each band and the same band of the other spin at its k-point. A mean splitting is over a mesh of 1,009 k-points that is skewed to keep off the planes where symmetry allows no splitting. The largest splitting found in the top 1 eV of the filled states is 0.046 eV, between −0.08 and −0.03 eV from the valence top, at the zone-boundary point k = (0.5, 0.5, 0). Bands are paired in order of energy, which understates a splitting where they cross. Here k is in the reciprocal axes of the conventional cell."]}, "run_times": {"this_property": ["r²SCAN+U single point with band energies (14 atoms, 216 k-points, bands at 504 k-points, spin-polarised): 40 s on 16 vCPUs (AMD EPYC).", "r²SCAN+U single point, 6 runs (spin-polarised): from 13 s (14 atoms, 128 k-points) to 25 s (28 atoms, 64 k-points) on 16 vCPUs (AMD EPYC), summing to 1.8 min.", "Together these used 40 vCPU-minutes."]}}